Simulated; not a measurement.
{"reaction": "Zr(NEtMe)4 + HF → ZrF(NEtMe)3 + HNEtMe", "what": "Exchange of NEtMe in tetrakis(ethylmethylamido)zirconium (TEMAZ) with HF, in the gas", "ligands": {"NEtMe": "ethylmethylamido"}, "about": "Each species is calculated as one uncharged molecule in vacuum, in its lowest form found, whatever its form in a real solid, liquid or vapour. Molecules are chosen to fill series, and some have never been made.", "series": ["Exchange of NEtMe in M(NEtMe)4 with HF, in the gas", "Exchange of X in ZrX4 with HF, in the gas", "Exchange of NEtMe in Zr(NEtMe)4 with a co-reactant, in the gas"], "method": {"program": "The DFT code, in Gaussian basis sets, with all electrons and scalar relativity (X2C).", "structures": "Shapes, conformers and spins were searched with the learned potential OrbMol-v2. The lowest few of each spin were then relaxed in PBE0-D3(BJ), which also gave the harmonic vibrations. That used x2c-TZVPPall on C and H, and the energies' basis on other atoms.", "energies": "Single points on those structures, each with a search for lower electronic states, in x2c-TZVPPall (quadruple zeta from K on) with added diffuse functions, and with no counterpoise correction. Open shells are unrestricted, and so is a singlet where that lowers it. Each species has the spin that is lowest in ωB97M-V, which is the main method. ωB97M(2) is a double hybrid.", "thermal_terms": "An ideal gas at 1 bar, of rigid rotors with PBE0-D3(BJ)'s unscaled harmonic vibrations. The entropy of modes under about 100 cm⁻¹ is damped by Grimme's formula. Only one conformer counts, so entropies and free energies of floppy molecules are rough. All the methods share these terms, and the spin–orbit shift.", "charges_and_bond_orders": "Intrinsic charges and spin populations come from the DFT code's own form of intrinsic atomic orbitals, and bond orders are Wiberg–Mayer indices in similar orbitals.", "spin_orbit_coupling": "Its shift is that of self-consistent two-component PBE0, in a triple-zeta basis with spin–orbit core potentials on heavy atoms. A light degenerate radical has its first-order lowering instead, and a free F, Cl or Br atom has its hydride's shift plus that lowering (an atom's from the DFT code's built-in PBE atom)."}, "check_against_measurements": "This reaction counts as unchecked, as the check had too few cases like it. On 30 measured exchange enthalpies (nearly all the mean, per ligand, of replacing all of a centre's halides, methyls or hydrides with HF or water), ωB97M-V is off by a mean of 5 kJ/mol (11%), and passes the marks that were set beforehand.", "check_of_the_search": "Of 139 random reactions that were searched again, with 2.5 times the effort and other random starts, 0 of 263 species and 2 of 32 saddles came out over 4 kJ/mol lower. The largest fall in a barrier was 41 kJ/mol (13%). The reaction enthalpies moved by a mean of 0.1 kJ/mol (0.04%). That leaves out 1 whose repeat hadn't ended.", "products_less_reactants": {"enthalpy_at_298_K_kJ_per_mol": {"ωB97M-V": -130.1, "PBE0-D3(BJ)": -123.5, "r²SCAN-D4": -134.3, "ωB97M(2)": -127.6}, "agreement": "The 4 values agree on its sign. They span 11 kJ/mol, or 8% of ωB97M-V's.", "its_parts_kJ_per_mol": {"ωB97M-V electronic energy": -136.0, "spin–orbit shift": 0.0, "PBE0-D3(BJ) zero-point energy": 11.5, "heating to 298 K": -5.6}, "PBE0-D3(BJ)_entropy_at_298_K_J_per_mol_K": 39, "ωB97M-V_Gibbs_energy_at_1_bar_kJ_per_mol": {"298 K": -142, "500 K": -152, "700 K": -161}, "D3(BJ)_dispersion's_part_of_PBE0's_value_kJ_per_mol": 20.6}, "barrier": {"path": "One step, in the reactant's spin, in which one molecule of the co-reactant binds to the centre, and passes a hydrogen to the leaving ligand's donor atom. No other mechanism was searched, and one may be faster. Any complex of the two reactants isn't calculated here. Where a Lewis acid meets a base such as NH3 or H2O, the barrier from their complex can be higher by 100 kJ/mol or more.", "search": "It's the lowest found in 48 tries with the learned potential OrbMol-v2, refined in PBE0-D3(BJ). Only the potential's own saddle, which lies close by, was followed downhill to both sides.", "check_against_measurements": "This kind of step is unchecked, as the check had no such case. A check on 9 measured activation energies (of β-hydride elimination from alkyls of B, Al and Ga, and of the decay of SiH4, Si2H6 and GeH4) missed its marks, as only 5 gave a saddle in PBE0. With ωB97M-V added for such saddles, 9 of the same cases give one, and ωB97M-V is off by a mean of 10 kJ/mol (6.3%), and most on Si2H6, whose saddle lies under its products. Its changes between like molecules are 83% off, and too few are clear for a verdict.", "notes": ["The saddle lies below the separate reactants, which first bind to each other."], "from_the_separate_reactants_to_the_saddle_without_tunnelling": {"enthalpy_at_298_K_kJ_per_mol": {"ωB97M-V": -48.0, "PBE0-D3(BJ)": -51.4, "r²SCAN-D4": -59.5, "ωB97M(2)": -46.4}, "agreement": "The 4 values agree on its sign. They span 13 kJ/mol, or 27% of ωB97M-V's.", "its_parts_kJ_per_mol": {"ωB97M-V electronic energy": -49.4, "spin–orbit shift": 0.0, "PBE0-D3(BJ) zero-point energy": 7.9, "heating to 298 K": -6.5}, "PBE0-D3(BJ)_entropy_at_298_K_J_per_mol_K": -161, "ωB97M-V_Gibbs_energy_at_1_bar_kJ_per_mol": {"298 K": 0, "500 K": 32, "700 K": 65}, "D3(BJ)_dispersion's_part_of_PBE0's_value_kJ_per_mol": -11.4}, "saddle_in_PBE0-D3(BJ)": {"imaginary_wavenumber_cm⁻¹": 102, "breaking": [{"bond": "F–H", "length_Å": 1.046, "order": 0.47}, {"bond": "Zr–N", "length_Å": 2.184, "order": 0.63}], "forming": [{"bond": "N–H", "length_Å": 1.409, "order": 0.34}, {"bond": "Zr–F", "length_Å": 3.066, "order": 0.05}], "moving_hydrogen's_intrinsic_charge_e": 0.38, "centre's_intrinsic_charge_e": 1.4, "atoms_Å": "Zr 0.000 0.000 0.000; C -2.471 0.885 1.938; C -2.139 -0.569 2.195; N -0.978 -1.037 1.470; C -0.644 -2.386 1.870; H -3.391 1.163 2.454; H -1.675 1.538 2.302; H -2.620 1.087 0.873; H -3.010 -1.194 1.938; H -1.982 -0.714 3.275; H -1.468 -3.085 1.669; H 0.240 -2.742 1.342; H -0.433 -2.440 2.948; C 3.403 -1.039 -2.134; C 2.853 -1.243 -0.730; N 1.410 -1.314 -0.660; C 0.858 -2.499 -1.275; H 3.019 -0.106 -2.548; H 4.493 -0.979 -2.107; H 3.136 -1.861 -2.800; H 3.282 -2.158 -0.294; H 3.191 -0.410 -0.110; H 1.242 -3.414 -0.799; H -0.233 -2.519 -1.174; H 1.075 -2.569 -2.348; C 2.023 0.996 2.381; C 1.158 2.178 1.994; N 0.545 2.000 0.687; C -0.258 3.158 0.328; H 1.437 0.071 2.437; H 2.836 0.855 1.666; H 2.468 1.147 3.365; H 0.382 2.333 2.758; H 1.769 3.092 1.992; H -1.067 3.334 1.047; H -0.710 3.022 -0.656; H 0.355 4.067 0.291; C -0.632 0.042 -3.854; C -0.812 0.898 -2.609; N -1.388 0.213 -1.467; C -2.738 -0.240 -1.650; H -0.163 0.624 -4.650; H 0.008 -0.815 -3.637; H -1.586 -0.329 -4.231; H -1.420 1.783 -2.857; H 0.176 1.296 -2.328; H -3.117 -0.674 -0.723; H -3.406 0.586 -1.933; H -2.829 -1.010 -2.427; F 2.202 1.826 -1.101; H 1.558 1.988 -0.293"}}, "rates": {"method": "Transition-state theory for this one path, with no tunnelling or recrossing, for a free precursor molecule in 100 Pa of the co-reactant. It's capped where the step or its reverse would outrun the collisions of hard spheres 5 Å across. Where the two bind by over about 90 kJ/mol, most of the precursor can be held as their complex, and reacts more slowly than this. It's the forward rate alone, in the high-pressure limit, so a small molecule at a reactor's pressure can be far slower, and a surface far faster. The rates aren't checked against measurements, and an error of 10 kJ/mol changes one 8-fold at 300 °C. The methods share their entropies, whose error can be tenfold too, and isn't in the spread.", "200 °C": {"log10_of_the_rate_per_s": {"ωB97M-V": 6.9, "PBE0-D3(BJ)": 6.9, "r²SCAN-D4": 6.9, "ωB97M(2)": 6.7}, "spread_across_methods_in_powers_of_ten": 0.2, "at the cap that the reactants' meeting sets": ["PBE0-D3(BJ)", "r²SCAN-D4"], "in_ωB97M-V": {"set_by": "the saddle", "ΔH_kJ_per_mol": -50, "log10_of_the_prefactor_of_exp(−ΔH/RT)_per_s": 1.4}}, "300 °C": {"log10_of_the_rate_per_s": {"ωB97M-V": 6.0, "PBE0-D3(BJ)": 6.4, "r²SCAN-D4": 6.9, "ωB97M(2)": 5.9}, "spread_across_methods_in_powers_of_ten": 1.0, "at the cap that the reactants' meeting sets": ["r²SCAN-D4"], "in_ωB97M-V": {"set_by": "the saddle", "ΔH_kJ_per_mol": -50, "log10_of_the_prefactor_of_exp(−ΔH/RT)_per_s": 1.5}}, "400 °C": {"log10_of_the_rate_per_s": {"ωB97M-V": 5.4, "PBE0-D3(BJ)": 5.7, "r²SCAN-D4": 6.3, "ωB97M(2)": 5.3}, "spread_across_methods_in_powers_of_ten": 1.0, "in_ωB97M-V": {"set_by": "the saddle", "ΔH_kJ_per_mol": -51, "log10_of_the_prefactor_of_exp(−ΔH/RT)_per_s": 1.5}}}, "species": [{"species": "Zr(NEtMe)4", "name": "tetrakis(ethylmethylamido)zirconium (TEMAZ)", "formula": "C12H32N4Zr", "spin": "singlet", "starts_relaxed": {"by the learned potential": 52, "by DFT, until clearly higher": 2}, "in_PBE0-D3(BJ)": {"bonds_to_the_centre": [{"ligand": "NEtMe", "count": 3, "distances_Å": {"Zr–N": 2.064}, "bond_order": 0.93, "relaxed_force_constant_N_per_m": 265, "ligand's_intrinsic_charge_e": -0.35}, {"ligand": "NEtMe", "count": 1, "distances_Å": {"Zr–N": 2.049}, "bond_order": 0.95, "relaxed_force_constant_N_per_m": 270, "ligand's_intrinsic_charge_e": -0.33}], "angles_degrees": {"N–Zr–N": [107, 109, 110, 115]}, "centre's_charge_e": {"intrinsic": 1.38, "Bader": 2.4}, "dipole_moment_D": 0.12, "highest_filled_level_eV": -5.66, "orbital_gap_eV": 5.41, "zero_point_energy_kJ_per_mol": 1151.9, "entropy_at_298_K_J_per_mol_K": 717, "strongest_harmonic_infrared_bands_[cm⁻¹,km/mol]": [[1256, 176], [2938, 201], [2950, 157], [2959, 583], [2996, 122]], "atoms_Å": "Zr 0.000 0.000 0.000; C -2.380 0.762 2.102; C -1.991 -0.688 2.322; N -0.981 -1.154 1.402; C -0.647 -2.534 1.654; H -3.169 1.055 2.795; H -1.531 1.432 2.255; H -2.756 0.924 1.087; H -2.890 -1.319 2.234; H -1.645 -0.812 3.362; H -1.522 -3.192 1.543; H 0.122 -2.886 0.964; H -0.261 -2.682 2.674; C 3.930 -1.613 0.021; C 3.021 -0.665 -0.751; N 1.624 -1.028 -0.728; C 1.327 -2.239 -1.454; H 3.915 -2.618 -0.402; H 4.963 -1.260 -0.003; H 3.615 -1.684 1.064; H 3.121 0.344 -0.340; H 3.375 -0.606 -1.794; H 1.737 -3.141 -0.980; H 0.244 -2.388 -1.530; H 1.716 -2.204 -2.484; C 1.752 0.782 2.604; C 1.340 2.068 1.915; N 0.622 1.849 0.683; C 0.241 3.101 0.078; H 0.883 0.173 2.867; H 2.406 0.181 1.966; H 2.299 0.996 3.523; H 0.727 2.667 2.611; H 2.238 2.677 1.719; H -0.399 3.699 0.745; H -0.317 2.939 -0.846; H 1.117 3.720 -0.165; C -0.566 0.055 -3.960; C -0.683 0.924 -2.715; N -1.288 0.281 -1.569; C -2.672 -0.064 -1.748; H -0.067 0.602 -4.763; H 0.013 -0.844 -3.744; H -1.546 -0.251 -4.329; H -1.237 1.844 -2.967; H 0.328 1.259 -2.438; H -3.076 -0.484 -0.825; H -3.278 0.817 -2.010; H -2.832 -0.811 -2.536"}}, {"species": "HF", "name": "hydrogen fluoride", "formula": "HF", "smiles": "F", "spin": "singlet"}, {"species": "ZrF(NEtMe)3", "name": "tris(ethylmethylamido)fluorozirconium", "formula": "C9H24FN3Zr", "spin": "singlet", "starts_relaxed": {"by the learned potential": 48, "by DFT, until clearly higher": 2}, "in_PBE0-D3(BJ)": {"bonds_to_the_centre": [{"ligand": "F", "count": 1, "distances_Å": {"Zr–F": 1.95}, "bond_order": 0.72, "relaxed_force_constant_N_per_m": 308, "ligand's_intrinsic_charge_e": -0.56}, {"ligand": "NEtMe", "count": 2, "distances_Å": {"Zr–N": 2.037}, "bond_order": 0.98, "relaxed_force_constant_N_per_m": 291, "ligand's_intrinsic_charge_e": -0.3}, {"ligand": "NEtMe", "count": 1, "distances_Å": {"Zr–N": 2.049}, "bond_order": 0.97, "relaxed_force_constant_N_per_m": 285, "ligand's_intrinsic_charge_e": -0.32}], "angles_degrees": {"F–Zr–N": [109, 111, 114], "N–Zr–N": [104, 108, 110]}, "centre's_charge_e": {"intrinsic": 1.47, "Bader": 2.46}, "dipole_moment_D": 1.87, "highest_filled_level_eV": -5.96, "orbital_gap_eV": 5.7, "zero_point_energy_kJ_per_mol": 870.4, "entropy_at_298_K_J_per_mol_K": 621, "strongest_harmonic_infrared_bands_[cm⁻¹,km/mol]": [[596, 139], [904, 123], [1053, 130], [2953, 258], [2969, 522]], "atoms_Å": "Zr 0.000 0.000 0.000; F 0.623 -1.250 1.360; C 1.024 2.928 -1.721; C 1.947 1.747 -1.928; N 1.526 0.562 -1.226; C 2.419 -0.551 -1.464; H 0.977 3.217 -0.671; H 1.375 3.787 -2.297; H 0.007 2.696 -2.046; H 2.014 1.524 -3.005; H 2.968 2.022 -1.619; H 3.441 -0.341 -1.117; H 2.086 -1.452 -0.933; H 2.477 -0.808 -2.531; C 1.001 1.927 2.269; C -0.348 2.454 1.819; N -0.935 1.652 0.770; C -2.205 2.183 0.341; H 0.922 0.921 2.688; H 1.715 1.901 1.437; H 1.430 2.569 3.039; H -1.027 2.503 2.685; H -0.234 3.494 1.470; H -2.922 2.243 1.172; H -2.642 1.557 -0.437; H -2.099 3.200 -0.066; C -0.809 -0.449 -3.479; C -1.770 -1.110 -2.516; N -1.435 -0.890 -1.133; C -2.393 -1.505 -0.239; H -1.119 -0.634 -4.509; H -0.776 0.631 -3.322; H 0.204 -0.834 -3.352; H -1.810 -2.191 -2.724; H -2.788 -0.735 -2.707; H -2.126 -1.335 0.814; H -3.403 -1.092 -0.376; H -2.451 -2.593 -0.376"}}, {"species": "HNEtMe", "name": "ethylmethylamine", "formula": "C3H9N", "smiles": "CCNC", "spin": "singlet"}], "run_times": ["search over shapes, conformers and spins, with the learned potential OrbMol-v2, 4 runs (2 to 49 atoms): 10 to 840 s each on 4 vCPUs (AMD EPYC).", "PBE0-D3(BJ) relaxations and vibrations, in the DFT code (49 atoms): 423 s on 32 vCPUs (AMD EPYC).", "single points in four functionals, with PBE0's charges and bond orders, in the DFT code, 2 runs (49 to 51 atoms): 166 to 253 s each on 32 vCPUs (AMD EPYC).", "PBE0-D3(BJ) relaxations and vibrations, in the DFT code, 2 runs (2 to 13 atoms): 4 to 25 s each on 4 vCPUs (AMD EPYC).", "single points in four functionals, with PBE0's charges and bond orders, in the DFT code, 2 runs (2 to 13 atoms): 9 to 39 s each on 4 vCPUs (AMD EPYC).", "PBE0-D3(BJ) relaxations and vibrations, in the DFT code (38 atoms): 434 s on 16 vCPUs (AMD EPYC).", "single points in four functionals, with PBE0's charges and bond orders, in the DFT code (38 atoms): 198 s on 16 vCPUs (AMD EPYC).", "PBE0 single points without and with spin–orbit coupling, in the DFT code, 3 runs (38 to 51 atoms): 17 to 37 s each on 16 vCPUs (AMD EPYC).", "PBE0 single points without and with spin–orbit coupling, in the DFT code, 2 runs (2 to 13 atoms): 3 to 6 s each on 4 vCPUs (AMD EPYC).", "search for the saddle point, with the learned potential OrbMol-v2 (51 atoms): 4,232 s on 4 vCPUs (AMD EPYC).", "PBE0-D3(BJ) saddle search and vibrations, in the DFT code (51 atoms): 340 s on 32 vCPUs (AMD EPYC)."]}